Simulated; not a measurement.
{"formula": "Ba2SrSeO6", "space_group": "Fm-3m", "property": "refractive index and optical absorption", "method": {"name": "r²SCAN by independent particles, moved to HSE06's gap, without excitons, local fields, phonons or spin–orbit coupling", "program": "dft", "known_error": "In our tests on 54 crystals with direct gaps over 1.2 eV, it missed the refractive index measured below the gap by 3% on average, while Abbe numbers were about a quarter too high, and absorption near the edge was often only half the measured."}, "notes": ["The remaining notes are on the crystal's structure and ground state.", "The gap in r²SCAN is typically 20 to 30% too narrow, by our tests."], "values": {"refractive_index_at_long_wavelengths": 1.91, "electronic_permittivity": 3.63, "refractive_index_at_589_nm": 1.93, "abbe_number": 48, "onset_of_direct_absorption_at_1_per_μm_eV": 5.37, "onset_above_band_gap_eV": 0.8, "onset_of_direct_absorption_at_10_per_μm_eV": 5.94, "direct_absorption_at_589_nm_per_μm": 0, "efficiency_of_an_ideal_solar_cell_0.5_μm_thick_by_direct_absorption_percent": 0.0}, "structure": {"cell": {"a": 8.379}, "sites": [["Ba", "8c", 0.25, 0.25, 0.25], ["Sr", "4a", 0, 0, 0], ["Se", "4b", 0.5, 0.5, 0.5], ["O", "24e", 0.2838, 0, 0]], "relaxed_in": "r²SCAN", "starting_structure": "a calculated one from the Materials Project"}, "ground_state": {"method": "r²SCAN", "program": "dft", "energy_above_hull_meV_per_atom": 0, "magnetic_order": "none"}, "notes_on_the_results": {"notes": ["Every transition is moved up by 1.17 eV, which makes the least direct gap 4.57 eV, as in HSE06. That is also its band gap.", "The transition across r²SCAN's least direct gap, at Γ, is forbidden or nearly so: its Kane energy 2|p|²/m is under 0.01 eV. The first transition at that point whose mean Kane energy is 1 eV or more lies 0.80 eV higher.", "Direct absorption that is under 1 per μm, but can still matter in a thick piece, begins at the least direct gap of 4.57 eV.", "Up to 12 eV, the mean ε₂, smoothed, has peaks of 1.4 at 6.5 eV, 6.4 at 9.0 eV, 5.5 at 10.6 eV and 4.6 at 11.8 eV.", "The onsets share the error of HSE06's gap. In our tests on crystals other than halides to which it gave 4 to 6 eV, HSE06 missed 14 measured band gaps by 0.4 eV on average, nearly always too narrow, and 28 edges of absorption by as much, either way."]}, "run_times": {"this_property": ["HSE06 single point with band energies (10 atoms, 4×4×4 k-mesh, bands at 1 k-point): 10 s on 16 vCPUs (AMD EPYC).", "r²SCAN single point with independent-particle optics, 2 runs (10 atoms, 5×5×5 k-mesh): 6 s (1 k-point for the optics, 32 empty bands) and 1.7 min (47 empty bands) on 4 vCPUs (AMD EPYC).", "Together these used 9.7 vCPU-minutes."]}}